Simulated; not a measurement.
{"formula": "Y2HfPt9", "space_group": "P4/mmm", "property": "electric field gradients and quadrupole couplings", "method": {"name": "r²SCAN", "program": "dft", "known_error": "These runs use's own PAW data, which differ from the ground state's."}, "notes": ["The gradients are for atoms at rest. Vzz is the tensor's principal value of largest size. A coupling is the size of eQVzz/h, for the isotope's tabulated quadrupole moment Q (Stone, IAEA, INDC(NDS)-0833, 2021). A site's number counts its element's sites in the structure's order.", "Spin–orbit coupling is left out, which can move the gradients at and beside Hf and Pt. In our tests it moved some heavy elements' by next to nothing, and Bi's in Bi₂Se₃ by over half."], "caution": "Some of these results are doubtful; see the notes after them.", "structure": {"cell": {"a": 4.067, "c": 12.198}, "sites": [["Y", "2g", 0, 0, 0.332], ["Hf", "1a", 0, 0, 0], ["Pt", "1c", 0.5, 0.5, 0], ["Pt", "2e", 0, 0.5, 0.5], ["Pt", "2h", 0.5, 0.5, 0.3289], ["Pt", "4i", 0, 0.5, 0.1584]], "relaxed_in": "r²SCAN", "starting_structure": "a calculated one from the Alexandria database"}, "values": {"sites": {"Y": {"Vzz_1e21_V_per_m2": 0.57, "asymmetry": 0.0}, "Hf": {"Vzz_1e21_V_per_m2": -3.64, "asymmetry": 0.0, "isotope": "177Hf", "quadrupole_coupling_size_MHz": 297, "highest_NQR_line_MHz": 63.6}, "Pt1": {"Vzz_1e21_V_per_m2": -6.51, "asymmetry": 0.0, "Vzz_axis": "along c"}, "Pt2": {"Vzz_1e21_V_per_m2": -9.72, "asymmetry": 0.08, "Vzz_axis": "at right angles to c"}, "Pt3": {"Vzz_1e21_V_per_m2": -10.6, "asymmetry": 0.0, "Vzz_axis": "along c"}, "Pt4": {"Vzz_1e21_V_per_m2": -8.76, "asymmetry": 0.03, "Vzz_axis": "at right angles to c"}}}, "ground_state": {"method": "r²SCAN", "program": "dft", "energy_above_hull_meV_per_atom": 1, "magnetic_order": "none"}, "notes_on_the_results": {"notes": ["At Pt1, a coarser mesh of k-points changes the gradient by 10%.", "At Pt4, a coarser mesh of k-points changes the gradient by 7%.", "By Löwdin's projections in the DFT code, Pt2's d orbitals hold 9.01 electrons, and dxy + dx²−y² − (dxz + dyz)/2 − dz² is +0.05, with z along the axis of Vzz; Pt3's d orbitals hold 9.03 electrons, and dxy + dx²−y² − (dxz + dyz)/2 − dz² is +0.06, with z along the axis of Vzz; Pt4's d orbitals hold 8.99 electrons, and dxy + dx²−y² − (dxz + dyz)/2 − dz² is +0.03, with z along the axis of Vzz. These counts move charge from anions to cations, so they compare only between sites with like neighbours, and to about 0.03 electron. A positive imbalance makes Vzz more positive, but uneven p orbitals, which aren't counted, often outweigh it.", "The gradient at Pt1, Pt2, Pt3 and Pt4 is what is left of large parts that cancel.", "At Y and Hf, a coarser mesh of k-points may change the gradient by up to a quarter, or by 0.04 × 10²¹ V/m² where it is small.", "We haven't compared a gradient at Pt1, Pt2, Pt3 and Pt4 with measurement, so the known error doesn't cover it."]}, "run_times": {"this_property": ["r²SCAN single point with electric field gradients (12 atoms, 968 k-points): 1.8 min on 4 vCPUs (Intel Xeon).", "r²SCAN single point with electric field gradients on a coarser k-mesh as a check (12 atoms, 432 k-points): 46 s on 4 vCPUs (Intel Xeon).", "r²SCAN single point (12 atoms, 432 k-points): 33 s on 4 vCPUs (AMD EPYC).", "Together these used 12 vCPU-minutes."]}}